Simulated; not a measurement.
{"formula": "TlCaBiCl6", "space_group": "P-31c", "property": "Bader charges", "method": {"name": "r²SCAN+rVV10, with Bader's analysis of the density", "program": "our DFT code", "known_error": "In our tests on over 100 crystals, our DFT code's and VASP's mean charges of an element differed by 0.01 e in the median, and by about 0.3 e at most, in perchlorates, where our DFT code's match a calculation with all the electrons."}, "notes": ["A Bader charge is not an oxidation state: in a salt it's usually smaller, and in an alloy it also counts how the atoms share the space.", "Our own script averages the atoms' charges, and gives any maximum of the density on a bond between two like atoms of a non-metal or metalloid to those atoms.", "The values leave out spin–orbit coupling.", "The remaining notes are on the crystal's structure and ground state.", "Without spin–orbit coupling, the gap in r²SCAN+rVV10 of a compound of Pb, Bi or Po can be far wider than the real one, as it is in PbTe and Bi₂Te₃.", "With spin–orbit coupling a gap in r²SCAN+rVV10 is usually too narrow, so it needn't be nearer the real one than the gap without."], "structure": {"cell": {"a": 7.118, "c": 13.081}, "sites": [["Tl", "2b", 0, 0, 0], ["Ca", "2c", "1/3", "2/3", 0.25], ["Bi", "2d", "2/3", "1/3", 0.25], ["Cl", "12i", 0.0012, 0.3726, 0.6321]], "relaxed_in": "r²SCAN+rVV10", "starting_structure": "a calculated one from the Alexandria database"}, "values": {"mean_charges_e": {"Tl": 0.79, "Ca": 1.6, "Bi": 1.76, "Cl": -0.69}, "mean_basin_volumes_Å3": {"Tl": 32.9, "Ca": 13.2, "Bi": 20.4, "Cl": 35.4}}, "ground_state": {"method": "r²SCAN+rVV10", "program": "our DFT code", "energy_above_hull_meV_per_atom": 33, "magnetic_order": "none"}, "notes_on_the_results": {"notes": ["The basins leave out 3% of the cell, where the density is under 0.001 electrons per bohr³."]}, "run_times": {"this_property": ["Our DFT code, r²SCAN+rVV10 single point with Bader charges (18 atoms, 75 k-points): 19 s on 16 vCPUs (Intel Xeon)."]}}